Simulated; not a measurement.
{"formula": "LaNi2Rh3", "space_group": "P6/mmm", "property": "surface energy and work function", "of": {"face": "(1 0 -1 1)", "termination": "half a plane of Rh, with Ni at 0.50 Å beneath it as cut"}, "method": {"name": "r²SCAN on a slab", "program": "dft", "known_error": "In our r²SCAN tests, work functions were 0.2 eV too low on average and up to 0.7 (37 faces of 16 crystals), and five elements' mean surface energies within 21% of measurement; compounds' are untested."}, "notes": ["The slab has no spin, so any moment that Ni would take up at the face is left out.", "The surface stress is rough: in our test on one face of a metal, it went from 0.8 to 1.9 N/m with the mesh and the thickness.", "The cut leaves half of one plane on each side, and a face that ends in a whole plane can have very different values.", "The cut breaks 18.8 La–Rh (3.31 Å), 18.8 Ni–Rh (2.51 Å), 6.3 La–Ni (3.03 Å), 6.3 Ni–Ni (3.03 Å), 6.3 Rh–Rh (2.63 Å) and 3.1 La–La (4.01 Å) bonds per nm², for the two new faces together.", "The slab is bare and stoichiometric. A learned potential (PET-OMat) chose its cut and starting positions, from which r²SCAN relaxed it. A reconstruction may have been missed, and no other thickness was tried."], "structure": {"cell": {"a": 5.257, "c": 4.008}, "sites": [["La", "1a", 0, 0, 0], ["Ni", "2c", "1/3", "2/3", 0], ["Rh", "3g", 0.5, 0, 0.5]], "relaxed_in": "r²SCAN", "starting_structure": "a calculated one from the Materials Project", "slab": {"atoms": 60, "thickness_A": 15.0, "surface_cell": {"a": 6.61, "b": 9.95, "gamma": 75.9}}}, "values": {"surface_energy_J_per_m2": 2.03, "work_function_eV": 4.13, "tensile_surface_stress_averaged_over_directions_N_per_m": 1.8, "outer_atoms_move_out_from_slab_middle_A": {"Rh": -0.12}}, "ground_state": {"method": "r²SCAN", "program": "dft", "energy_above_hull_meV_per_atom": 6, "magnetic_order": "none"}, "notes_on_the_results": {"notes": ["Another cut of this face gives 2.04 J/m², as the mean of its two sides.", "Another cut of this face gives 2.03 J/m², as the mean of its two sides."]}, "run_times": {"this_property": ["The learned potential PET-OMat, first guess at the structure, which DFT may not use (6 atoms): 7 s on 4 vCPUs (AMD EPYC).", "The learned potential PET-OMat, screening and relaxations of candidate slabs, 4 runs (at most 112 atoms): from 45 s (1 face) to 3.8 min (12 faces) on 16 vCPUs (AMD EPYC), summing to 6.6 min.", "r²SCAN relaxation in a fixed cell (18 atoms, 63 k-points, cell with vacuum, 5 steps): 85 s on 4 vCPUs (Intel Xeon 6975P-C).", "r²SCAN relaxation in a fixed cell (30 atoms, 49 k-points, cell with vacuum, 6 steps): 94 s on 16 vCPUs (Intel Xeon).", "r²SCAN single point, 2 runs (cell with vacuum): 85 s (18 atoms, 154 k-points) and 99 s (30 atoms, 121 k-points) on 16 vCPUs.", "r²SCAN single point, 2 runs (6 atoms): 19 s (2,662 k-points) and 72 s (2,310 k-points) on 4 vCPUs.", "r²SCAN relaxation in a fixed cell, 4 runs (cell with vacuum): from 22 s (24 atoms, 49 k-points, 4 steps) to 5.4 min (60 atoms, 24 k-points, 8 steps) on 16 vCPUs, summing to 9.6 min.", "r²SCAN single point, 6 runs: from 28 s (12 atoms, 1,122 k-points) to 5.3 min (60 atoms, 54 k-points, cell with vacuum) on 16 vCPUs, summing to 11 min.", "r²SCAN single point (6 atoms, 2,057 k-points): 9 s on 4 vCPUs (AMD EPYC).", "Together these used 8.8 vCPU-hours.", "These runs were for 6 cuts of its faces together."]}}